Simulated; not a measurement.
{"formula": "Ce2PdIn8", "space_group": "P4/mmm", "property": "Bader charges", "method": {"name": "r²SCAN, with Bader's analysis of the density", "program": "our DFT code", "known_error": "In our tests on over 100 crystals, our DFT code's and VASP's mean charges of an element differed by 0.01 e in the median, and by about 0.3 e at most, in perchlorates, where our DFT code's match a calculation with all the electrons."}, "notes": ["Sites are numbered by element in the order of the structure's list, and are given only where an element's atoms differ by 0.05 e or more.", "A Bader charge is not an oxidation state: in a salt it's usually smaller, and in an alloy it also counts how the atoms share the space.", "Our own script averages the atoms' charges, and gives any maximum of the density on a bond between two like atoms of a non-metal or metalloid to those atoms.", "Electrons between the atoms, as in an electride, count as an atom's unless the density has a maximum there.", "The remaining notes are on the crystal's structure and ground state.", "r²SCAN leaves the 4f electron of trivalent Ce at the Fermi level, which can make an insulator a metal. A partly filled 4f shell has several states in r²SCAN, and a calculation can end in one that is up to 0.1 eV per atom above the lowest.", "r²SCAN can give a metal moments that are too large, or that the real one lacks, and can choose the wrong order."], "values": {"mean_charges_e": {"Ce": 1.21, "Pd": -0.89, "In": -0.19}, "charges_of_unlike_sites_e": {"In1": -0.4, "In2": -0.4, "In3": 0.01}, "mean_basin_volumes_Å3": {"Ce": 22.4, "Pd": 21.7, "In": 25.7}}, "structure": {"cell": {"a": 4.729, "c": 12.185}, "sites": [["Ce", "2g", 0, 0, 0.3092], ["Pd", "1a", 0, 0, 0], ["In", "2e", 0, 0.5, 0.5], ["In", "2h", 0.5, 0.5, 0.3065], ["In", "4i", 0, 0.5, 0.1231]], "relaxed_in": "r²SCAN", "starting_structure": "a calculated one from the Materials Project"}, "ground_state": {"method": "r²SCAN", "program": "our DFT code", "energy_above_hull_meV_per_atom": 0, "magnetic_order": "antiferromagnetic"}, "run_times": {"this_property": ["Our DFT code, r²SCAN single point with Bader charges (22 atoms, 243 k-points, spin-polarised): 3.0 min on 16 vCPUs (Intel Xeon)."]}}